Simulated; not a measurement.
{"formula": "MgPdAuSn", "space_group": "F-43m", "property": "Bader charges", "method": {"name": "r²SCAN, with Bader's analysis of the density", "program": "our DFT code", "known_error": "In our tests on over 100 crystals, our DFT code's and VASP's mean charges of an element differed by 0.01 e in the median, and by about 0.3 e at most, in perchlorates, where our DFT code's match a calculation with all the electrons."}, "notes": ["A Bader charge is not an oxidation state: in a salt it's usually smaller, and in an alloy it also counts how the atoms share the space.", "Our own script averages the atoms' charges, and gives any maximum of the density on a bond between two like atoms of a non-metal or metalloid to those atoms.", "Electrons between the atoms, as in an electride, count as an atom's unless the density has a maximum there.", "The values leave out spin–orbit coupling."], "values": {"mean_charges_e": {"Mg": 1.63, "Pd": -0.85, "Au": -1.2, "Sn": 0.42}, "mean_basin_volumes_Å3": {"Mg": 5.7, "Pd": 21.6, "Au": 24.9, "Sn": 19.2}}, "structure": {"cell": {"a": 6.586}, "sites": [["Mg", "4a", 0, 0, 0], ["Pd", "4c", 0.25, 0.25, 0.25], ["Au", "4d", 0.75, 0.75, 0.75], ["Sn", "4b", 0.5, 0.5, 0.5]], "relaxed_in": "r²SCAN", "starting_structure": "a calculated one from the Alexandria database"}, "ground_state": {"method": "r²SCAN", "program": "our DFT code", "energy_above_hull_meV_per_atom": 92, "magnetic_order": "none"}, "run_times": {"this_property": ["Our DFT code, r²SCAN single point with Bader charges (4 atoms, 14×14×14 k-mesh): 18 s on 4 vCPUs (Intel Xeon)."]}}